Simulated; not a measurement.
{"formula": "HfTaNb2C4", "space_group": "P2/m", "property": "Bader charges", "method": {"name": "r²SCAN, with Bader's analysis of the density", "program": "our DFT code", "known_error": "In our tests on over 100 crystals, our DFT code's and VASP's mean charges of an element differed by 0.01 e in the median, and by about 0.3 e at most, in perchlorates, where our DFT code's match a calculation with all the electrons."}, "notes": ["A Bader charge is not an oxidation state: in a salt it's usually smaller, and in an alloy it also counts how the atoms share the space.", "Our own script averages the atoms' charges, and gives any maximum of the density on a bond between two like atoms of a non-metal or metalloid to those atoms.", "Electrons between the atoms, as in an electride, count as an atom's unless the density has a maximum there.", "The values leave out spin–orbit coupling."], "structure": {"cell": {"a": 5.524, "b": 3.188, "c": 5.529, "beta": 109.35}, "sites": [["Hf", "1a", 0, 0, 0], ["Ta", "1e", 0.5, 0.5, 0], ["Nb", "1f", 0, 0.5, 0.5], ["Nb", "1g", 0.5, 0, 0.5], ["C", "2m", 0.2549, 0, 0.7512], ["C", "2n", 0.2554, 0.5, 0.2523]], "relaxed_in": "r²SCAN", "starting_structure": "a calculated one from the Alexandria database"}, "values": {"mean_charges_e": {"Hf": 2.03, "Ta": 2.03, "Nb": 1.84, "C": -1.94}, "mean_basin_volumes_Å3": {"Hf": 10.6, "Ta": 10.9, "Nb": 11.0, "C": 12.1}}, "ground_state": {"method": "r²SCAN", "program": "our DFT code", "energy_above_hull_meV_per_atom": 10, "magnetic_order": "none"}, "run_times": {"this_property": ["Our DFT code, r²SCAN single point with Bader charges (8 atoms, 1,008 k-points): 25 s on 16 vCPUs (Intel Xeon)."]}}